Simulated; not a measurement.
{"formula": "Mo2FeB2", "space_group": "Immm", "property": "magnetic moments under pressure", "method": {"name": "r²SCAN, from cells of slightly less and more volume with the shape and atoms relaxed, at 0 K", "program": "dft", "known_error": "In our tests of r²SCAN on three strongly magnetic metals, the net moment's fall with pressure was within 12% of the measured one in two of them, but three times too small in YFe₂, and in 29 crystals whose d ln m/d ln V was 1 or more, another meta-GGA found no magnetic order in half, and typically differed by a factor of two in the rest."}, "notes": ["The remaining notes are on the crystal's structure and ground state.", "r²SCAN puts the magnetic metals Cr, Fe and Co too low in energy beside many of their compounds, so one that has been made can seem unstable, most of all where that element is among its competing phases.", "A non-collinear magnetic order, of which none was calculated, may be lower.", "r²SCAN can give a metal moments that are too large, or that the real one lacks, and can choose the wrong order."], "caution": "The crystal's structure or ground state is in some doubt; see the notes after the results.", "structure": {"cell": {"a": 3.122, "b": 4.645, "c": 7.141}, "sites": [["Mo", "4i", 0, 0, 0.2968], ["Fe", "2b", 0, 0.5, 0.5], ["B", "4g", 0, 0.3042, 0]], "relaxed_in": "r²SCAN", "starting_structure": "a calculated one from the Open Quantum Materials Database"}, "values": {"log_moment_slope_with_log_volume": 2.93, "hydrostatic_bulk_modulus_GPa": 284}, "ground_state": {"method": "r²SCAN", "program": "dft", "energy_above_hull_meV_per_atom": 41, "magnetic_order": "antiferromagnetic"}, "notes_on_the_results": {"notes": ["With 2% less and more volume (steps of 0.02 in ln V), and the shape and atoms relaxed, in the same magnetic order, the pressure changes by +5.93 and −5.44 GPa, which is a bulk modulus of 284 GPa. Each 1% of volume changes a by 0.35%, b by 0.36% and c by 0.30%.", "The integral of the spin density's size, which is 0.48 μB per atom, changes by −6.04% when squeezed and by +5.67% when stretched, so d ln m/d ln V is 2.93.", "The remaining notes are on the crystal's structure and ground state.", "The crystal lies 41 meV per atom above another structure of this formula, one from the Materials Project in space group P4/mbm.", "In its magnetic order, a distortion strains the crystal by up to 0.2% and shifts atoms by up to 0.01 Å, which is averaged out in the structure that is given."]}, "run_times": {"this_property": ["r²SCAN relaxation in a fixed cell, 7 runs (10 atoms, 960 k-points, spin-polarised): from 15 s to 48 s (both of those: 3 steps) on 16 vCPUs, summing to 3.3 min."]}}